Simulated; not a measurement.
{"formula": "SrZn2Sb2", "space_group": "P-3m1", "property": "point defect", "of": {"defect": "interstitial Zn"}, "method": {"name": "HSE06 supercell at one k-point, with the atoms held where r²SCAN+rVV10 left them after a search in PBEsol, and corrected for its size", "program": "VASP 6.6.1, with our DFT code for the band gap and the permittivities, and pydefect 0.10.1 for the correction", "known_error": "This sort of defect wasn't checked systematically, but donors' levels deeper than 0.1 eV were 0.3 eV from measured ones on average, and anion vacancies' 0.5 eV; those tests had no host whose gap r²SCAN closes."}, "notes": ["Charges from +2 to 0 were calculated, in a supercell of 50 atoms whose images lie 10.9 Å apart. There, at one mean-value k-point, away from Γ, VASP relaxed six defect structures with PBEsol, and then, with r²SCAN+rVV10, the best at each charge that the defect held. A relaxation stops, often at its first step in the second functional, once it is predicted to gain under 4 meV more in the first or 8 meV in the second, and that gain is counted. One that runs out of steps may have up to 50 meV left. The size correction (after Kumagai and Oba) uses a static permittivity of 18 to 21 by axis, from our DFT code's perturbation theory with r²SCAN. That functional gives this crystal next to no gap, so the permittivity is a rough one, from a coarse k-mesh that avoids the points of high symmetry.", "Each charge's spin was chosen at a k-point that splits degenerate levels, and in PBEsol unless another came close there, so a higher one may be the true one. Only its likeliest places were calculated, so a lower one may have been missed. Only the nearest neighbours are listed, so longer bonds may be left out."], "caution": "Some of these results are doubtful; see the notes after them.", "structure": {"cell": {"a": 4.486, "c": 7.684}, "sites": [["Sr", "1a", 0, 0, 0], ["Zn", "2d", "1/3", "2/3", 0.3669], ["Sb", "2d", "1/3", "2/3", 0.729]], "relaxed_in": "r²SCAN+rVV10", "starting_structure": "a measured one from the Crystallography Open Database"}, "values": {"host_band_gap_eV": 0.38, "stable_charges": [1, 0], "further_charges_may_be_stable": true, "transition_levels": [{"charges": "+1/0", "above_valence_band_eV": 0.24, "below_conduction_band_eV": 0.13}]}, "ground_state": {"method": "r²SCAN+rVV10", "program": "our DFT code", "energy_above_hull_meV_per_atom": 0, "magnetic_order": "none"}, "notes_on_the_results": {"notes": ["VASP then ran HSE06 on three of the defect's structures and on the perfect cell, with the atoms held. Those are the states that were stable in r²SCAN or might become so, and the hybrid hasn't tested any other charge. The valence-band top is the perfect cell's highest level, moved by r²SCAN's step from its k-point to the true top, and the gap of 0.4 eV is HSE06's by our DFT code. Spin–orbit coupling is left out, and may narrow that gap by up to a few tenths of an eV.", "As the Fermi level rises through the gap, the defect's charge goes from +1 to 0. (+1/0) lies 0.24 eV above the valence-band top and 0.13 eV below the conduction-band bottom. No negative state was found to be stable in the gap.", "Counting from the valence-band top, the study from r²SCAN+rVV10's energies, in the same gap, has (+1/0) at 0.12 eV.", "At a charge of +1, with one unpaired electron and 42% of the atoms' spin on one Zn, it has 6 Zn at 2.83 to 2.93 Å, 6 Sb at 3.03 to 3.27 Å and 2 Sr at 3.76 to 3.82 Å. At a charge of 0, it has 6 Zn at 2.83 to 2.88 Å, 6 Sb at 3.14 to 3.18 Å and 2 Sr at 3.73 Å.", "No run was made at a negative charge, since the search stops where PBEsol shows no level of the defect's own for more electrons, so such a state isn't ruled out.", "In r²SCAN+rVV10 the crystal's bands meet or nearly do, so its step to the valence-band top is rough.", "The remaining notes are on the crystal's structure and ground state.", "Learned potentials relaxed some other structures of this formula and put them higher, and DFT didn't calculate them, so one may still be lower.", "The ground state's bands, in r²SCAN+rVV10, touch or overlap only slightly, and that functional can close a real gap."]}, "run_times": {"this_property": ["Our DFT code, r²SCAN single point, 2 runs (5 atoms): 6 s (75 k-points) and 9 s (847 k-points) on 4 vCPUs (AMD EPYC).", "Our DFT code, r²SCAN single point with band energies, 2 runs (5 atoms, 375 k-points): 7 s (bands at 9 k-points) and 15 s (bands at 203 k-points) on 4 vCPUs (AMD EPYC).", "Our DFT code, r²SCAN single point with band energies (5 atoms, 375 k-points, bands at 679 k-points): 8 s on 16 vCPUs (AMD EPYC).", "Our DFT code, HSE06 single point with band energies, 4 runs (5 atoms, 144 k-points): from 32 s (bands at 1 k-point) to 52 s (bands at 4 k-points) on 16 vCPUs (AMD EPYC), summing to 3.0 min.", "Our DFT code, r²SCAN single point with band energies (5 atoms, 196 k-points, bands at 4 k-points): 6 s on 4 vCPUs (AMD EPYC).", "Our DFT code, r²SCAN DFPT permittivity and Born charges with their ground state (5 atoms, 75 k-points): 2.4 min on 4 vCPUs (AMD EPYC).", "Our DFT code, r²SCAN DFPT Γ-point phonons with their ground state (5 atoms, 75 k-points): 4.7 min on 4 vCPUs (AMD EPYC).", "pydefect, finite-size charge corrections, 8 runs: 1 to 3 s each on 4 vCPUs (AMD EPYC), summing to 16 s.", "Its runs, timed or not, include those on the perfect crystal, and the semilocal search for the defect's structures."]}}